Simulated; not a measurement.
{"material": "amorphous B₆₄H₂₉N₇ at 2.025 g/cm³", "family": "covalent amorphous films", "design": {"base": "B", "second": "H", "second_percent": 29, "third": "N", "third_percent": 7, "fourth": null, "fourth_percent": 0, "packing": 91}, "nominal_atomic_percent": {"B": 64.0, "H": 29.0, "N": 7.0}, "method": "Learned potentials (NEPs) cooled 6 melts of about 126 atoms (starting temperature 2200 to 2700 K) at 4.8 to 20 K/ps, at the design's density. Of several coolings of each, the amorphous one of lowest energy was annealed by the learned potential PET-MAD. The amorphous ones were 6 from NEP89. r²SCAN+rVV10 then relaxed each glass's atoms at 0 K. Springs hindered gas molecules from forming while it was hot, and where there is Si they also hinder any O from bonding to C or H. The density is an input. So fast a quench leaves far more dangling bonds than a real film has, and the composition may really crystallise or unmix. VASP then calculated the cells in r²SCAN+rVV10 at one k-point, without spin. A learned potential proposes how the ions follow a strain or a field, and directions in which it slides are pinned. That can leave one cell's modulus a fifth too high. The moduli are Voigt's averages, an upper bound. Neighbours are counted within 0.4 Å of the sum of their covalent radii but not across four-membered rings, and their means are over the atoms other than hydrogen. The mean bond length averages each kind of bond's median, and leaves out bonds to hydrogen. The formation energy is from the elements' crystals and molecules, with no correction. The electrons' responses are plain r²SCAN's. The spectrum is of independent electrons on a finer mesh, with the empty bands raised by HSE06's shift. The index is at 633 nm, from ε∞ in a finite field, with that spectrum's dispersion.", "check_against_measurements": {"summary": "Against measurements on deposited films, at their measured densities, this method's mean error, and its root-mean-square error in a change, were: Young's modulus 15% high and 31% (9 cases, and 4 with no value); index 31% high and 76% (10 cases, and 7 with no value); dielectric constant κ 4% low and 23% (13 cases, and 1 with no value). Over amorphous materials of all sorts, they were 1% high and 2% for 50 bond lengths, and 1% high and 13% for 53 coordination numbers. The index did no better than predicting no change. No formation energy or thermal conductivity was compared.", "properties": {"Young's modulus": {"bar": "missed, with an error in a change of 31%, against a bar of 22% and 143% for predicting no change", "least_change_taken_as_resolved": "37%"}, "dielectric constant κ": {"bar": "missed, with an error in a change of 23%, against a bar of 15% and 40% for predicting no change", "least_change_taken_as_resolved": "27%"}, "mean bond length": {"bar": "missed, with an error in a change of 2.7% among films, against a bar of 2% and 22% for predicting no change", "least_change_taken_as_resolved": "4%"}, "mean coordination number": {"bar": "missed, with an error in a change of 13% (15% among films), against a bar of 10% and 69% for predicting no change", "least_change_taken_as_resolved": "17%"}}, "failed": {"refractive index": "an error in a change of 76%, against a bar of 3.5% and 18% for predicting no change"}}, "caution": "Some of these results are doubtful; see the notes after them.", "density_g_per_cm3": {"mean": 2.025, "standard_error": 0.0, "cells": 5}, "youngs_modulus_gpa": {"mean": 219.977, "standard_error": 5.536, "cells": 5}, "refractive_index": {"mean": 2.794, "standard_error": 0.018, "cells": 3}, "static_dielectric_constant": {"mean": 9.68, "standard_error": 1.231, "cells": 3}, "mean_coordination": {"mean": 5.664, "standard_error": 0.044, "cells": 5}, "mean_bond_length_angstrom": {"mean": 1.748, "standard_error": 0.006, "cells": 5}, "formation_energy_ev_per_atom": {"mean": -0.039, "standard_error": 0.01, "cells": 5}, "pressure_gpa": {"mean": 7.101, "standard_error": 0.804, "cells": 5}, "neighbours": {"B": {"B": {"number": 5.282, "median_distance_angstrom": 1.769}, "H": {"number": 0.349, "median_distance_angstrom": 1.192}, "N": {"number": 0.257, "median_distance_angstrom": 1.528}}, "H": {"B": {"number": 0.77, "median_distance_angstrom": 1.192}, "N": {"number": 0.328, "median_distance_angstrom": 1.025}}, "N": {"B": {"number": 2.311, "median_distance_angstrom": 1.528}, "H": {"number": 1.333, "median_distance_angstrom": 1.025}}}, "notes_on_the_results": {"known_limit": "A later test found that the cells of amorphous B₆₄H₂₉N₇ at 2.025 g/cm³ (a packing of 91) have partly unmixed. On average, B is 83% of the atoms in a cell's richer half and 45% in the other, where a random mix would give about 71% and 57%. The means over the cells may therefore depend on their size, and needn't be a uniform film's. ", "remarks": ["At this density 1 of the 6 melts ended with a large hole, or with no network that runs through the cell in all three directions, and is left out.", "Cell 4 gave no response to a field. Its ε∞ was very uneven or far too large, as a level in the gap can make it, and is left out.", "HSE06's highest filled and lowest empty levels at Γ, which may be a defect's, lie 1.65, 1.59, 0.74, 0.86 eV apart in the cells. It puts the six levels on each side of the gap 0.61 eV further apart, on average, than r²SCAN does.", "The cells' own indices are 2.841, 2.785, 2.772.", "These cells' mean spectrum absorbs at the index's wavelength (α is about 80,000 cm⁻¹), so that figure is the real part."]}, "run_times": ["melt and quenches on learned NEPs in LAMMPS, and an anneal on PET-MAD-S 1.6, 6 runs (124 to 128 atoms): 8,366 to 9,520 s each on 4 vCPUs (AMD EPYC).", "r²SCAN+rVV10 relaxation in VASP, 5 runs (124 to 128 atoms): 496 to 1,037 s each on 16 vCPUs (AMD EPYC, Intel Xeon).", "r²SCAN response to a field in VASP, 4 runs (124 to 128 atoms): 367 to 1,122 s each on 16 vCPUs (AMD EPYC, Intel Xeon).", "r²SCAN+rVV10 force constants in VASP, 3 runs (124 to 128 atoms): 431 to 805 s each on 16 vCPUs (AMD EPYC, Intel Xeon).", "r²SCAN+rVV10 elastic constants in VASP, 5 runs (124 to 128 atoms): 741 to 1,319 s each on 16 vCPUs (AMD EPYC, Intel Xeon).", "HSE06 levels in VASP, 4 runs (124 to 128 atoms): 51 to 84 s each on 16 vCPUs (AMD EPYC, Intel Xeon).", "r²SCAN optical spectrum in VASP, 4 runs (124 to 128 atoms): 130 to 311 s each on 16 vCPUs (AMD EPYC, Intel Xeon).", "r²SCAN+rVV10 force constants in VASP, with no result: 439 s on 16 vCPUs (AMD EPYC)."]}